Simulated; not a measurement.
{"formula": "Y2FeGe4", "space_group": "Amm2", "property": "phonon-limited electrical resistivity", "method": {"name": "An attempt at harmonic phonons and their coupling to the electrons by linear response in r²SCAN, without spin–orbit coupling, and then at the Boltzmann equation, whose result our own script scales to the converged plasma energy", "program": "dft", "known_error": "In our tests it gave 0.35 to 1.6 times the measured resistivities of 37 compounds, and typically 0.85 times."}, "notes": ["The remaining notes are on the crystal's structure and ground state.", "r²SCAN puts the magnetic metals Cr, Fe and Co too low in energy beside many of their compounds, so one that has been made can seem unstable, most of all where that element is among its competing phases.", "r²SCAN can give a metal moments that are too large, or that the real one lacks, and can choose the wrong order."], "caution": "Some of these results are doubtful; see the notes after them.", "structure": {"cell": {"a": 4.068, "b": 4.201, "c": 16.111}, "sites": [["Y", "2a", 0, 0, 0], ["Y", "2b", 0.5, 0, 0.2108], ["Fe", "2a", 0, 0, 0.7961], ["Ge", "2a", 0, 0, 0.3623], ["Ge", "2a", 0, 0, 0.6512], ["Ge", "2b", 0.5, 0, 0.5517], ["Ge", "2b", 0.5, 0, 0.8653]], "relaxed_in": "r²SCAN", "starting_structure": "a calculated one, made by putting other elements into a structure from the Materials Project or the Crystallography Open Database and relaxing it with the learned potential PET-OMat"}, "values": {"resistivity_300K_microohm_cm": null}, "ground_state": {"method": "r²SCAN", "program": "dft", "energy_above_hull_meV_per_atom": 29, "magnetic_order": "antiferromagnetic"}, "notes_on_the_results": {"notes": ["No value is given. The ground state has moments, which a run in PBEsol didn't keep, and this calculation is of the crystal without them.", "The run's numbers follow all the same. They may be far off.", "The DFT code relaxed the crystal again in r²SCAN, where its volume is 2.3% smaller and its cell's proportions change by 3%. Linear response gave its harmonic phonons and their coupling to the electrons, on a mesh that stands for a supercell 12 Å wide. The electrons' smearing of 0.4 eV, with which the phonons were calculated, can hide a weak charge-density wave. For the sums over the Fermi surface, the phonons and their coupling were interpolated onto a much denser mesh.", "By the Boltzmann equation, phonons give a perfect crystal 111 μΩ cm at 300 K, as the inverse of its mean conductivity. It is 64.0 along a, 117 along b and 363 along c.", "Carriers, in r²SCAN: a plasma energy of 2.87 eV, 0.79 states per eV per atom at the Fermi level, and a root mean square speed of 0.28 × 10⁶ m/s. The plasma energy is a root mean square over directions. It is 3.88 along a, 2.71 along b and 1.55 along c. The density of states is averaged over much less than 0.1 eV, and a mean over that range differs from it.", "Scattering: λ = 0.85, and λ_tr = 0.86 with each collision counted by how much it turns the current. Half of λ_tr comes from phonons under 14.2 meV. The lifetime, by Drude's formula, is 5.32 fs.", "In μΩ cm, the resistivity is 1207 λ_tr over the square of the plasma energy in eV, times 0.96 for how fully 300 K excites the phonons, and times 0.92 for the rest: the current favours the states that scatter least, and the bands change within kT of the Fermi level. With only the temperature and the phonons' excitation changed, as in Ziman's formula, it rises by 0.359% per K at 300 K, and falls to 18.8 μΩ cm at 77 K, where that formula errs high. Half of the resistivity at 77 K comes from phonons under 12.6 meV.", "The mean free path, weighted by the current, is 2.42 nm. That is so short that a real crystal's resistivity would begin to saturate, below this value. A square wire 8 nm wide along a, the best of three directions at right angles, would have 73.2 μΩ cm, if its walls scatter every electron diffusely. Wires in other directions may differ: in our two tests on cubic metals, they gave up to 7% more in NiAl, and about twice as much in ReO₃.", "By Drude's formula, the resistivity is scaled from the plasma energy on the Fermi surface's mesh to the converged one. The mean free path isn't scaled, and its change with the mesh isn't given. With an eighth of the points on the mesh for the Fermi surface, the resistivity comes out within 1%, and the wire's differs by under 1%. The full mesh's density of states is within 3% of the converged one. The phonons' own mesh wasn't refined. The phonons were calculated directly at none of the wavevectors that would double the primitive cell, so an instability there could be missed.", "The Fermi level lies on a narrow peak, where the density of states is 35% above its mean over about 0.2 eV either way. The smeared phonons don't feel that peak, and scattering would wash it out, so λ may be too high. Spin fluctuations are left out, and if they are strong here they would add to the resistivity.", "The remaining notes are on the crystal's structure and ground state.", "Against the structure on which the magnetic orders were first compared, the lowest one's relaxation strains the crystal by up to 1.9% and shifts atoms by up to 0.07 Å."]}, "run_times": {"this_property": ["r²SCAN single point, 2 runs (7 atoms): 10 s (64 k-points) and 42 s (672 k-points) on 4 vCPUs (Intel Xeon).", "r²SCAN relaxation (7 atoms, 270 k-points, 6 steps): 19 s on 16 vCPUs (Intel Xeon).", "r²SCAN DFPT electron–phonon coupling with its ground state, Boltzmann resistivity and Eliashberg equations (7 atoms, 405 k-points, 15-point q-mesh, 7,680-point fine k- and q-mesh): 18 min on 60 vCPUs (Intel Xeon).", "Together these used 19 vCPU-hours."]}}